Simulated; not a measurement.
{"material": "amorphous Hf₆₀Ti₄₀ oxide", "family": "amorphous high-κ oxides", "design": {"base": "Hf", "second": "Ti", "second_percent": 40, "third": null, "third_percent": 0, "fourth": null, "fourth_percent": 0, "nitrogen": 0}, "nominal_atomic_percent": {"Hf": 20.0, "O": 66.67, "Ti": 13.33}, "method": "One cell of this glass, which learned potentials quenched from the melt and DFT then relaxed. One cell's values scatter about the glass's. Springs kept the hot anions from pairing. So fast a quench leaves more disorder than a real glass has, and the composition may really crystallise or unmix. VASP then calculated the cells in r²SCAN+rVV10 at one k-point, without spin. A learned potential proposes how the ions follow a strain or a field, and directions in which it slides are pinned. That can leave one cell's modulus a fifth too high. The moduli are Voigt's averages, an upper bound. Neighbours are counted within 1.32 times the cation's usual distance to its three nearest anions, and their means are over the cations. The mean bond length averages each kind of bond's median. The formation energy is from the elements' crystals and molecules, with no correction. The electrons' responses are plain r²SCAN's. The spectrum is of independent electrons on a finer mesh, with the empty bands raised by HSE06's shift. Tauc's line is fitted where α is 30,000 to 200,000 per cm, and no gap is given where it ends well below the cells' lowest transitions. The index is at 633 nm, from ε∞ in a finite field, with that spectrum's dispersion.", "check_against_measurements": {"summary": "Against measurements on dense films and bulk glasses of oxides and oxynitrides, this method's mean error, and its root-mean-square error in a change, were: density 1% low and 5% (45 cases); Young's modulus 18% low and 21% (29 cases); index 1% high and 3% (34 cases); dielectric constant κ 3% low and 37% (76 cases); Tauc gap 13% low and 23% (31 cases, and 1 with no value). Over amorphous materials of all sorts, they were 1% high and 2% for 50 bond lengths, and 1% high and 13% for 53 coordination numbers. No formation energy or thermal conductivity was compared.", "properties": {"density": {"bar": "met", "least_change_taken_as_resolved": "12%"}, "Young's modulus": {"bar": "missed, with an error in a change of 21% (23% among films), against a bar of 11% and 64% for predicting no change", "least_change_taken_as_resolved": "26%"}, "refractive index": {"bar": "missed, with an error in a change of 4.1% among films, against a bar of 3.5% and 19% for predicting no change", "least_change_taken_as_resolved": "7%"}, "dielectric constant κ": {"bar": "missed, with an error in a change of 37% (45% among films), against a bar of 15% and 90% for predicting no change", "least_change_taken_as_resolved": "57%"}, "Tauc gap": {"bar": "missed, with an error in a change of 23%, against a bar of 9% and 39% for predicting no change", "least_change_taken_as_resolved": "26%"}, "mean bond length": {"bar": "missed, with an error in a change of 2.7% among films, against a bar of 2% and 22% for predicting no change", "least_change_taken_as_resolved": "4%"}, "mean coordination number": {"bar": "missed, with an error in a change of 13% (15% among films), against a bar of 10% and 69% for predicting no change", "least_change_taken_as_resolved": "17%"}}}, "atoms_in_the_cell": {"Hf": 20, "O": 66, "Ti": 13}, "density_g_per_cm3": 7.445, "youngs_modulus_gpa": 144.559, "mean_coordination": 6.182, "mean_bond_length_angstrom": 2.045, "formation_energy_ev_per_atom": -3.584, "static_dielectric_constant": 20.956, "refractive_index": 2.212, "tauc_gap_ev": 4.461, "bulk_modulus_gpa": 133.972, "shear_modulus_gpa": 54.75, "electronic_dielectric_constant": 4.695, "hse06_gap_between_levels_at_gamma_ev": 4.392, "failures": [], "structure_from_the_learned_potential": {"cubic_cell_side_angstrom": 10.568, "positions_angstrom": {"Hf": [[0.391, 10.363, 2.693], [5.228, 3.658, 0.941], [7.235, 9.888, 6.793], [2.97, 2.861, 3.871], [6.684, 1.931, 9.137], [2.561, 7.558, 3.336], [4.983, 5.442, 8.811], [10.496, 3.297, 2.362], [5.593, 9.949, 3.741], [1.509, 7.002, 8.383], [2.023, 1.672, 10.172], [2.733, 10.567, 4.978], [0.148, 7.075, 1.427], [8.61, 3.11, 6.995], [7.28, 6.436, 5.92], [1.392, 3.27, 6.811], [9.849, 4.26, 9.851], [5.26, 7.167, 1.18], [10.511, 5.611, 5.146], [8.222, 8.291, 3.249]], "O": [[6.004, 7.022, 9.856], [4.428, 6.606, 3.019], [8.08, 2.52, 5.084], [9.464, 9.665, 3.993], [4.24, 1.088, 3.787], [1.459, 5.26, 9.549], [0.648, 6.716, 3.595], [5.84, 9.544, 8.248], [3.863, 10.012, 6.509], [6.484, 3.034, 7.225], [1.521, 5.36, 6.685], [9.326, 9.868, 6.567], [5.735, 3.763, 9.548], [7.012, 0.645, 2.924], [8.704, 6.683, 2.075], [3.835, 4.082, 7.46], [6.812, 8.646, 4.862], [4.793, 1.387, 8.201], [3.29, 3.085, 0.239], [9.434, 4.575, 3.527], [8.298, 3.183, 9.078], [10.277, 1.974, 6.489], [9.007, 6.104, 9.614], [6.353, 5.354, 1.422], [8.745, 5.018, 6.145], [5.226, 6.047, 5.708], [1.296, 9.239, 4.263], [0.869, 3.71, 4.854], [0.756, 7.83, 10.17], [2.739, 7.36, 5.36], [7.762, 7.909, 7.233], [6.383, 8.567, 2.261], [1.242, 0.209, 0.812], [6.848, 3.152, 2.704], [2.173, 6.319, 1.623], [0.263, 7.449, 6.749], [1.561, 1.737, 8.243], [3.488, 6.562, 7.978], [2.92, 2.076, 5.868], [1.458, 8.666, 1.929], [2.603, 8.739, 8.773], [5.255, 3.253, 4.995], [8.188, 0.83, 0.014], [8.146, 8.76, 9.671], [9.505, 9.073, 1.543], [10.351, 3.953, 7.924], [9.03, 7.262, 4.87], [4.338, 3.867, 2.714], [7.898, 0.975, 7.749], [6.108, 1.873, 0.58], [3.351, 0.114, 9.994], [3.769, 8.405, 0.799], [0.11, 5.082, 1.106], [1.871, 3.642, 2.32], [6.738, 5.761, 7.831], [6.944, 5.614, 3.972], [10.463, 10.378, 9.161], [6.23, 0.505, 5.423], [9.612, 1.437, 2.344], [4.092, 5.475, 0.175], [3.768, 9.189, 3.745], [3.251, 4.783, 4.693], [8.663, 3.598, 1.171], [0.479, 2.831, 0.221], [1.563, 1.219, 3.613], [1.21, 10.107, 6.47]], "Ti": [[2.299, 9.182, 0.072], [4.132, 10.057, 8.261], [5.061, 5.124, 3.972], [0.051, 0.461, 7.468], [4.752, 2.668, 6.804], [3.353, 5.947, 6.155], [7.661, 7.101, 8.955], [10.447, 8.824, 5.56], [7.794, 1.762, 1.63], [7.928, 4.956, 2.453], [6.607, 2.098, 4.339], [9.229, 9.899, 10.397], [2.201, 4.783, 0.658]]}}, "structure_relaxed_by_dft": {"cubic_cell_side_angstrom": 10.539, "positions_angstrom": {"Hf": [[0.385, 10.343, 2.693], [5.204, 3.634, 0.924], [7.222, 9.854, 6.772], [2.984, 2.854, 3.852], [6.662, 1.905, 9.106], [2.552, 7.546, 3.312], [4.972, 5.427, 8.787], [10.483, 3.284, 2.413], [5.566, 9.927, 3.732], [1.494, 6.97, 8.356], [2.003, 1.66, 10.131], [2.715, 0.003, 4.973], [0.128, 7.047, 1.429], [8.59, 3.101, 6.981], [7.255, 6.415, 5.903], [1.392, 3.266, 6.773], [9.821, 4.226, 9.836], [5.24, 7.149, 1.178], [10.468, 5.615, 5.138], [8.182, 8.277, 3.23]], "O": [[6.006, 7.001, 9.838], [4.423, 6.597, 3.022], [8.091, 2.526, 5.057], [9.431, 9.643, 3.991], [4.23, 1.092, 3.755], [1.442, 5.24, 9.529], [0.63, 6.712, 3.575], [5.843, 9.551, 8.256], [3.877, 9.995, 6.488], [6.466, 3.018, 7.19], [1.515, 5.344, 6.673], [9.307, 9.826, 6.567], [5.722, 3.742, 9.51], [6.999, 0.636, 2.919], [8.663, 6.668, 2.066], [3.826, 4.067, 7.439], [6.791, 8.634, 4.859], [4.771, 1.392, 8.189], [3.28, 3.069, 0.225], [9.396, 4.588, 3.526], [8.261, 3.178, 9.061], [10.255, 1.965, 6.451], [8.996, 6.083, 9.604], [6.328, 5.337, 1.426], [8.727, 5.008, 6.135], [5.209, 6.037, 5.695], [1.29, 9.212, 4.245], [0.852, 3.705, 4.812], [0.753, 7.808, 10.144], [2.718, 7.344, 5.34], [7.732, 7.887, 7.213], [6.345, 8.545, 2.262], [1.242, 0.207, 0.823], [6.825, 3.135, 2.696], [2.17, 6.297, 1.627], [0.247, 7.408, 6.718], [1.577, 1.753, 8.2], [3.473, 6.539, 7.958], [2.908, 2.063, 5.838], [1.432, 8.64, 1.92], [2.586, 8.711, 8.747], [5.23, 3.242, 4.968], [8.165, 0.816, 0.002], [8.178, 8.75, 9.598], [9.467, 9.047, 1.545], [10.327, 3.928, 7.907], [8.993, 7.248, 4.853], [4.329, 3.874, 2.697], [7.894, 0.98, 7.712], [6.094, 1.852, 0.578], [3.332, 0.111, 9.962], [3.74, 8.373, 0.823], [0.115, 5.051, 1.124], [1.88, 3.624, 2.305], [6.728, 5.739, 7.81], [6.926, 5.581, 3.969], [10.479, 10.407, 9.158], [6.211, 0.517, 5.418], [9.583, 1.426, 2.333], [4.091, 5.46, 0.176], [3.739, 9.177, 3.733], [3.236, 4.765, 4.682], [8.644, 3.579, 1.185], [0.476, 2.81, 0.238], [1.554, 1.225, 3.602], [1.21, 10.078, 6.448]], "Ti": [[2.27, 9.149, 0.082], [4.12, 10.023, 8.251], [5.059, 5.119, 3.947], [0.049, 0.464, 7.437], [4.734, 2.646, 6.778], [3.341, 5.931, 6.131], [7.648, 7.076, 8.934], [10.409, 8.793, 5.524], [7.777, 1.754, 1.622], [7.907, 4.928, 2.429], [6.606, 2.095, 4.338], [9.234, 9.882, 10.372], [2.194, 4.762, 0.665]]}}, "run_times": ["melt and quench on the learned potential PET-MAD-S 1.6, 6 runs (99 to 102 atoms): 3,367 to 4,366 s each on 4 vCPUs (Intel Xeon).", "r²SCAN+rVV10 relaxation in VASP, 6 runs (99 to 102 atoms): 346 to 2,647 s each on 16 vCPUs (AMD EPYC, Intel Xeon).", "r²SCAN response to a field in VASP, 4 runs (99 to 102 atoms): 944 to 1,844 s each on 16 vCPUs (AMD EPYC, Intel Xeon).", "r²SCAN+rVV10 force constants in VASP, 4 runs (99 to 102 atoms): 697 to 1,982 s each on 16 vCPUs (AMD EPYC, Intel Xeon).", "r²SCAN+rVV10 elastic constants in VASP, 6 runs (99 to 102 atoms): 1,072 to 3,913 s each on 16 vCPUs (AMD EPYC, Intel Xeon).", "HSE06 levels in VASP, 4 runs (99 to 102 atoms): 209 to 369 s each on 16 vCPUs (AMD EPYC, Intel Xeon).", "r²SCAN optical spectrum in VASP, 4 runs (99 to 102 atoms): 543 to 974 s each on 16 vCPUs (AMD EPYC, Intel Xeon)."]}